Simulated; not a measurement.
{"formula": "Y9Al3N2", "space_group": "P-3m1", "property": "magnetic moments under pressure", "method": {"name": "r²SCAN, from cells of slightly less and more volume with the shape and atoms relaxed, at 0 K", "program": "dft", "known_error": "In our tests of r²SCAN on three strongly magnetic metals, the net moment's fall with pressure was within 12% of the measured one in two of them, but three times too small in YFe₂, and in 29 crystals whose d ln m/d ln V was 1 or more, another meta-GGA found no magnetic order in half, and typically differed by a factor of two in the rest."}, "caution": "The crystal's structure or ground state is in some doubt; see the notes after the results.", "structure": {"cell": {"a": 6.772, "c": 8.309}, "sites": [["Y", "3e", 0.5, 0, 0], ["Y", "6i", 0.1698, 0.8302, 0.3292], ["Al", "1a", 0, 0, 0], ["Al", "2d", "1/3", "2/3", 0.6651], ["N", "2d", "1/3", "2/3", 0.1642]], "relaxed_in": "r²SCAN", "starting_structure": "a guess, made by putting other elements into a known structure and scaling its cell"}, "values": {"log_moment_slope_with_log_volume": null, "hydrostatic_bulk_modulus_GPa": 69.7}, "ground_state": {"method": "r²SCAN", "program": "dft", "energy_above_hull_meV_per_atom": 52, "magnetic_order": "ferromagnetic", "kind_of_order_is_decided_in_this_method": false}, "notes_on_the_results": {"notes": ["With 2% less and more volume (steps of 0.02 in ln V), and the shape and atoms relaxed, in the same magnetic order, the pressure changes by +1.48 and −1.31 GPa, which is a bulk modulus of 69.7 GPa. Each 1% of volume changes a by 0.33% and c by 0.33%.", "The moments are too weak for a slope, at 0.046 μB per atom. From the squeezed cell to the stretched one, the integral of the spin density's size is 0.024, 0.046 and 0.116 μB per atom.", "The remaining notes are on the crystal's structure and ground state.", "The magnetic order is undecided, since the lowest states are too close to rank with confidence. DFT often gives a metal weak moments that the real one lacks, so this one's may not be real."]}, "run_times": {"this_property": ["r²SCAN relaxation in a fixed cell, 7 runs (14 atoms, 288 k-points, spin-polarised): from 41 s (4 steps) to 4.3 min (19 steps) on 16 vCPUs (AMD EPYC), summing to 13 min."]}}